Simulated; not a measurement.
{"formula": "Pd2AgZn2", "space_group": "P4/mbm", "property": "optical response and colour of a metal", "method": {"name": "r²SCAN", "program": "dft", "known_error": "In our tests on 21 metals, its reflectance near 633 nm missed the measured one by 4 percentage points in the median, but by 19 to 28 in copper, TiN and AuAl₂, and in an earlier test by 38 in VN."}, "notes": ["The spectrum is that of independent particles, without local fields or spin–orbit coupling. The free electrons' damping isn't calculated, but taken as 0.1 eV. The transitions between bands are smeared by 0.1 eV, and their lifetimes, which would smooth peaks and dips, are left out.", "A reflectance is a flat surface's at normal incidence, and the colour is that of its mirror reflection in daylight. They and ε are means over polarisations. The film is free-standing and has that mean ε, and the sunlight is AM1.5G. The sphere is far smaller than the wavelength, and a value for a range is a mean over photon energy. The dip is the lowest clear local minimum from 390 to 750 nm, and its place is only rough.", "r²SCAN puts the filled d bands of Ag too high, so any transitions from them begin too low, in a true metal by some tenths of an eV.", "The lowest plasmon is taken as the first energy at which ε₁ rises through zero with an ε₂ under 2, or under 5 if that zero is sharp."], "structure": {"cell": {"a": 7.224, "c": 2.889}, "sites": [["Pd", "4g", 0.1602, 0.6602, 0], ["Ag", "2b", 0, 0, 0.5], ["Zn", "4h", 0.364, 0.864, 0.5]], "relaxed_in": "r²SCAN", "starting_structure": "a calculated one from the Alexandria database"}, "values": {"unscreened_plasma_energy_of_free_electrons_eV": 6.35, "least_unscreened_plasma_energy_over_polarisations_eV": 6.27, "polarisation_of_plasmon_and_onset": "none, as they are those of the mean ε", "lowest_plasmon_eV": null, "interband_onset_eV": null, "reflectance_percent": {"450 nm": 56, "550 nm": 52, "633 nm": 63, "650 nm": 64}, "permittivity_at_633_nm": {"ε1": -6.0, "ε2": 10}, "dip_in_reflectance": {"wavelength_nm": 520, "reflectance_percent": 50}, "interband_ε2": {"0.5 eV": 66, "0.75 eV": 35, "1 eV": 21, "1.25 eV": 14, "1.5 eV": 11, "2 eV": 9.7, "3 eV": 9.9, "5 eV": 4.0}, "plasmonic_quality_−ε1/ε2_at_633_nm": 0.59, "colour_CIELAB": {"L*": 78, "a*": 8, "b*": -1, "C*": 9}, "sunlight_absorbed_by_an_opaque_piece_percent": 32, "daylight_through_a_10_nm_film_percent": 36, "width_of_hyperbolic_range_eV": 0.0, "absorption_of_a_small_sphere_in_water_um2_per_um3": {"400 to 700 nm": 21, "700 to 1350 nm": 5.4}, "mean_interband_ε2_from_800_to_2500_nm": 26}, "ground_state": {"method": "r²SCAN", "program": "dft", "energy_above_hull_meV_per_atom": 91, "magnetic_order": "none"}, "notes_on_the_results": {"notes": ["The free electrons' plasma energy is 6.35 eV (6.4 across c and 6.3 along c). The mean ε₁ first rises through zero at 5.46 eV, but with an ε₂ of 3.8 that is too damped to count as a plasmon. With such a loss a zero counts only if its width is under a fifth of its energy, and this one's width is more than that energy. The mean ε has no plasmon up to 24 eV.", "Up to 8 eV, the mean ε₂ of the transitions between bands has a local peak of 14 at 2.6 eV. It is already over 1 at 0.3 eV, the lowest energy that is looked at, so no onset is given.", "At 633 nm, by axis, ε is −11 + 8.2i across c and 3.0 + 14i along c. Depending on the polarisation, it reflects 72% across c and 45% along c, a contrast of 27 points.", "The absorption of a small sphere of it in water has no strong, clear peak between 0.5 and 5 eV, but rises to 91 μm² per μm³ by 5 eV. The sphere's plasmon needs ε₁ near −3.5 and a small ε₂.", "From 4.47 eV to 5.85 eV, ε₁ is negative for one polarisation and positive for another, and that is the widest of several such stretches. But to count as hyperbolic it has to be larger in size than ε₂ in both, and no such range is 0.05 eV wide. Within that stretch it comes nearest at 5.12 eV, where ε is −1.2 + 3.6i across c and 1.2 + 4.6i along c."]}, "run_times": {"this_property": ["r²SCAN single point with independent-particle optics (10 atoms, 400 k-points, 200-point k-mesh for the optics, 149 bands, k·p interpolation between the k-points): 2.3 min on 4 vCPUs (Intel Xeon)."]}}